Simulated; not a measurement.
{"formula": "CuNpO2(TeO3)2", "space_group": "P-1", "property": "band gap", "method": {"name": "HSE06, without phonons or spin–orbit coupling", "program": "dft", "known_error": "We have no test on such magnets, and in our tests on four magnetic dioxides of actinides HSE06 missed the measured gap by 0.3 eV on average."}, "notes": ["Whether the gap is direct is judged in the zone of the magnetic cell, which is twice as large as the crystal's primitive cell and folds its bands.", "Excitations within a partly filled d shell can absorb light far below this gap.", "Spin–orbit coupling, which is left out, splits a partly filled f shell, and may change this gap markedly.", "The remaining notes are on the crystal's structure and ground state.", "r²SCAN binds monovalent Cu in oxides too weakly against divalent Cu and the metal, by about 0.1 eV for each Cu atom in our test against measurement. So it makes Cu₂O unstable against CuO and Cu, though the real one is stable.", "A partly filled 5f shell has several states in r²SCAN, and a calculation can end in one that is up to 0.1 eV per atom above the lowest, with another gap and another ranking of the magnetic orders.", "The ground state's moments on neptunium are the spins alone, without the orbital moments that spin–orbit coupling brings. The real moments on neptunium, and their order, may be quite different, or they may vanish.", "r²SCAN puts the filled 5f levels of neptunium too high and the empty ones too low, so the real gap may be much wider than r²SCAN's, as it was by 1.5 to 2 eV in our tests of three dioxides.", "r²SCAN+rVV10 can choose the wrong magnetic order, or give one to a crystal that really has none."], "structure": {"cell": {"a": 4.934, "b": 5.269, "c": 7.072, "alpha": 78.63, "beta": 82.19, "gamma": 83.22}, "sites": [["Cu", "1a", 0, 0, 0], ["Np", "1b", 0, 0, 0.5], ["Te", "2i", 0.4834, 0.5362, 0.2405], ["O", "2i", 0.1309, 0.062, 0.7242], ["O", "2i", 0.2063, 0.3076, 0.3045], ["O", "2i", 0.3153, 0.7532, 0.036], ["O", "2i", 0.3476, 0.7275, 0.4442]], "relaxed_in": "r²SCAN+rVV10", "starting_structure": "a calculated one from the Alexandria database"}, "values": {"band_gap_eV": 2.84, "gap_type": "indirect", "least_direct_gap_eV": 2.95, "band_gap_with_spin_orbit_eV": null}, "ground_state": {"method": "r²SCAN+rVV10", "program": "dft", "energy_above_hull_meV_per_atom": 45, "band_gap_eV": 1.38, "band_gap_with_spin_orbit_eV": 1.33, "magnetic_order": "antiferromagnetic"}, "notes_on_the_results": {"notes": ["HSE06 with spin–orbit coupling isn't set up here for magnets. The change that the coupling makes in r²SCAN+rVV10 would leave a gap of 2.79 eV, but what it does to this partly filled shell there needn't hold in HSE06."]}, "run_times": {"this_property": ["HSE06 single point with band energies, 2 runs (24 atoms, 24 k-points, bands at 5 k-points, spin-polarised): 15 to 19 min each on 16 vCPUs (Intel Xeon).", "PBEsol+U single point, 2 runs (24 atoms, 8 k-points, spin-polarised): 24 to 49 s each on 4 vCPUs (Intel Xeon).", "PBEsol+U search for the lowest filling of the orbitals (24 atoms, 8 k-points, spin-polarised, light settings): 2.5 min on 4 vCPUs (Intel Xeon).", "Together these used 9.3 vCPU-hours."]}}